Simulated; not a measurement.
{"formula": "K3Eu(AsO4)2", "space_group": "P2_1/m", "property": "relaxed structure and formation energy", "method": {"name": "r²SCAN", "program": "dft", "known_error": "On oxides and halides in our tests, it missed measured formation enthalpies by 0.07 eV per atom and volumes by 1% on average. Its competing phases and elements may have used any of our builds. Put on one zero, their energies agreed within 0.13 meV per atom in nine of ten, but about one magnetic run in fifty ended in another state."}, "notes": ["A learned potential took the relaxation's first steps, and DFT finished it. No distortion of lower symmetry was looked for, except any that an order of spins or orbitals brings, so the crystal may be unstable against one.", "The hull is built from a list of measured and predicted phases of these elements, in the same method. Most of those were relaxed by a learned potential and then loosely by DFT, which in a few left the potential's cell as it was.", "A label such as K1 counts that element's sites, in the structure's order.", "r²SCAN puts Eu's filled 4f levels too high, which narrows the gap of a compound of divalent Eu or closes it, and its volume can be 5% too small. It also binds trivalent Eu too weakly, by about 0.6 eV for each Eu atom beyond its usual error, in our test against measurement.", "Beside the open 4f shell of trivalent Ce, Eu or Yb, the gap in r²SCAN usually opens at the 4f levels, and was 4 to 8 times too narrow in our tests on five oxides.", "r²SCAN can choose the wrong magnetic order, or give one to a crystal that really has none."], "caution": "Some of these results are doubtful; see the notes after them.", "structure": {"cell": {"a": 7.526, "b": 5.898, "c": 9.788, "beta": 91.14}, "sites": [["K", "2e", 0.0052, 0.25, 0.1937], ["K", "2e", 0.308, 0.25, 0.9181], ["K", "2e", 0.8647, 0.25, 0.5861], ["Eu", "2e", 0.5091, 0.25, 0.2849], ["As", "2e", 0.3144, 0.25, 0.5731], ["As", "2e", 0.7412, 0.25, 0.9109], ["O", "2e", 0.2027, 0.25, 0.4213], ["O", "2e", 0.5304, 0.25, 0.5312], ["O", "2e", 0.674, 0.25, 0.0751], ["O", "2e", 0.9619, 0.25, 0.8987], ["O", "4f", 0.2624, 0.0184, 0.6668], ["O", "4f", 0.3431, 0.5157, 0.1673]], "relaxed_in": "r²SCAN", "before_relaxation": {"source": "a guess, made by putting other elements into another crystal's structure, and relaxing or resizing it with learned potentials", "space_group": "P2_1/m", "cell": {"a": 7.77, "b": 5.998, "c": 9.933, "beta": 92.03}, "sites": [["K", "2e", 0.0013, 0.25, 0.2021], ["K", "2e", 0.2915, 0.25, 0.9167], ["K", "2e", 0.8245, 0.25, 0.5683], ["Eu", "2e", 0.5181, 0.25, 0.2655], ["As", "2e", 0.297, 0.25, 0.5734], ["As", "2e", 0.7425, 0.25, 0.9056], ["O", "2e", 0.1365, 0.25, 0.4551], ["O", "2e", 0.4886, 0.25, 0.4971], ["O", "2e", 0.6594, 0.25, 0.0626], ["O", "2e", 0.9581, 0.25, 0.9103], ["O", "4f", 0.2794, 0.0225, 0.6772], ["O", "4f", 0.3313, 0.5155, 0.1753]]}}, "values": {"formation_energy_eV_per_atom": -2.101, "energy_above_hull_meV_per_atom": 0, "cohesive_energy_eV_per_atom": 4.47, "band_gap_eV": 0.61, "gap_is_direct": false, "least_direct_gap_eV": 0.63, "density_g_per_cm3": 4.18, "volume_Å3_per_atom": 15.51, "magnetic_order": "ferromagnetic", "kind_of_order_is_decided_in_this_method": false, "net_moment_μB_per_formula_unit": 6.0, "dimensions_of_bonding": 3, "is_polar": false, "nearest_neighbours_Å": {"As–O": 1.67, "Eu–O": 2.3, "K–O": 2.56}, "neighbours": {"K1": "9 O at 2.65 to 3.10 Å", "K2": "10 O at 2.61 to 3.13 Å", "K3": "11 O (1 at 2.56 and 10 at 2.99 to 3.37 Å)", "Eu": "7 O at 2.30 to 2.69 Å [2 more O at 3.47 Å]", "As1 and As2": "4 O at 1.67 to 1.70 Å [AsO₄ tetrahedron, angles 105 to 113°]", "O1": "1 As at 1.69 Å, 4 K (1 at 2.65, 2 at 2.99 and 1 at 3.04 Å) and 1 Eu at 2.69 Å", "O2": "1 As at 1.68 Å, 1 Eu at 2.41 Å and 1 K at 2.56 Å", "O3, O5 and O6": "1 As at 1.69 to 1.70 Å, 1 Eu at 2.30 to 2.42 Å and 4 K at 2.73 to 3.37 Å", "O4": "1 As at 1.67 Å and 5 K at 2.61 to 3.13 Å"}, "shortest_distances_of_other_pairs_Å": {"K–As": 3.26, "K–K": 3.57, "K–Eu": 3.83}, "lowest_mixture_of_other_formulas": [{"formula": "K3AsO4", "space_group": "Pnma", "share_of_atoms": 0.571, "formation_energy_eV_per_atom": -1.88, "structure_is_by_analogy": true}, {"formula": "EuAsO4", "space_group": "I4_1/a", "share_of_atoms": 0.429, "formation_energy_eV_per_atom": -2.302, "structure_is_by_analogy": true}], "energy_above_that_mixture_meV_per_atom": -40}, "notes_on_the_results": {"notes": ["The lowest orders that were compared lie within 1 meV per magnetic atom of each other, so in this method the crystal would order only below about 10 K, if at all, unless other pairs of spins couple more strongly.", "The crystal's relaxation moved far from the starting structure.", "Through its 7 O, Eu shares an edge with 1 As, and corners with 5 As. Through its 4 O, As1 shares an edge with 1 Eu, and corners with 2 Eu. Through its 4 O, As2 shares corners with 3 Eu. That count leaves out K.", "The formation energy is relative to bcc K, distorted bcc Eu (antiferromagnetic in r²SCAN), black As (not its usual form) and O₂ molecules.", "The EuAsO₄ in the mixture lies 9 meV per atom below a measured form, which is in space group I4_1/amd (COD 8103016).", "Its Eu has a moment of about 6 μB, which marks it as trivalent, or nearly so. The real trivalent ion has no moment in its ground state, since its orbital moment, which is left out here, cancels its spin. r²SCAN also puts its one empty majority-spin 4f level at or just above the Fermi level, which closes any real gap or makes it far too narrow.", "The magnetic order is undecided, since the lowest states are too close to rank with confidence.", "The band gap is indirect, from the zone-boundary point k = (0, 0, 0.5) to Γ. Both edges of the gap belong to the majority spin. The least direct gap within one spin lies at a point near k = (0.04, 0, 0.35). Here k is in the reciprocal axes of the conventional cell."]}, "run_times": {"relaxation_and_ground_state": ["The learned potential PET-OMat, first guess at the structure, which DFT may not use (28 atoms): 13 s on 4 vCPUs (AMD EPYC).", "r²SCAN single point, 18 runs (spin-polarised): from 13 s (28 atoms, 36 k-points, light settings) to 92 s (56 atoms, 48 k-points) on 16 vCPUs (Intel Xeon), summing to 9.2 min.", "r²SCAN relaxation (28 atoms, 48 k-points, spin-polarised, 11 steps): 1.9 min on 16 vCPUs (Intel Xeon).", "r²SCAN single point with band energies, 2 runs (28 atoms, 96 k-points, spin-polarised): 44 s (bands at 20 k-points) and 2.0 min (bands at 118 k-points) on 16 vCPUs (Intel Xeon).", "Together these used 3.7 vCPU-hours."]}}